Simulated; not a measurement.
{"formula": "Li2Nd2Ge3", "space_group": "Cmcm", "property": "optical response and colour of a metal", "method": {"name": "r²SCAN", "program": "our DFT code", "known_error": "In our tests on 21 metals, its reflectance near 633 nm missed the measured one by 4 percentage points in the median, but by 19 to 28 in copper, TiN and AuAl₂, and in an earlier test by 38 in VN."}, "notes": ["The spectrum is that of independent particles, without local fields or spin–orbit coupling. The free electrons' damping isn't calculated, but taken as 0.1 eV. The transitions between bands are smeared by 0.1 eV, and their lifetimes, which would smooth peaks and dips, are left out.", "A reflectance is a flat surface's at normal incidence, and the colour is that of its mirror reflection in daylight. They and ε are means over polarisations. The film is free-standing and has that mean ε, and the sunlight is AM1.5G. The sphere is far smaller than the wavelength, and a value for a range is a mean over photon energy.", "The 4f electrons of Nd are held in the core, so every transition from or to them is missing.", "The lowest plasmon is taken as the first energy at which ε₁ rises through zero with an ε₂ under 2, or under 5 if that zero is sharp. The strongest peak of energy loss can lie far higher. Over 8 eV ε₁ often grazes zero, so the plasmon can be many eV wide, and another zero could have counted. Its energy hasn't been tested against measurement.", "The remaining notes are on the crystal's structure and ground state.", "Nd is calculated as trivalent, with its 4f electrons held in the core, so their moment and levels are left out. Its PAW file is pslibrary's, regenerated with an added f projector that was set by agreement with VASP."], "values": {"unscreened_plasma_energy_of_free_electrons_eV": 2.05, "least_unscreened_plasma_energy_over_polarisations_eV": 1.44, "polarisation_of_plasmon_and_onset": "along a", "lowest_plasmon_eV": 14.55, "interband_onset_eV": null, "reflectance_percent": {"450 nm": 46, "550 nm": 49, "633 nm": 47, "650 nm": 47}, "permittivity_at_633_nm": {"ε1": 11, "ε2": 19}, "interband_ε2": {"0.5 eV": 36, "0.75 eV": 26, "1 eV": 19, "1.25 eV": 15, "1.5 eV": 15, "2 eV": 19, "3 eV": 15, "5 eV": 10}, "colour_CIELAB": {"L*": 75, "a*": -1, "b*": 3, "C*": 3}, "sunlight_absorbed_by_an_opaque_piece_percent": 52, "daylight_through_a_10_nm_film_percent": 24, "width_of_hyperbolic_range_eV": 0.0, "absorption_of_a_small_sphere_in_water_um2_per_um3": {"400 to 700 nm": 12, "700 to 1350 nm": 5.6}, "mean_interband_ε2_from_800_to_2500_nm": 21}, "structure": {"cell": {"a": 4.441, "b": 18.715, "c": 6.928}, "sites": [["Li", "8f", 0, 0.1907, 0.0615], ["Nd", "4c", 0, 0.3419, 0.25], ["Nd", "4c", 0, 0.5525, 0.25], ["Ge", "4c", 0, 0.7201, 0.25], ["Ge", "8f", 0, 0.0614, 0.5683]], "relaxed_in": "r²SCAN", "starting_structure": "a measured one from the Crystallography Open Database"}, "ground_state": {"method": "r²SCAN", "program": "our DFT code", "energy_above_hull_meV_per_atom": 0, "magnetic_order_without_4f_moments": "none"}, "notes_on_the_results": {"notes": ["The free electrons' plasma energy is 2.05 eV (2.3 along a, 1.4 along b and 2.3 along c). The plasmon is given for light polarised along a, where the crystal conducts best. That polarisation's ε₁ first rises through zero at 1.11 eV, but with an ε₂ of 13 that is too damped to count as a plasmon. The lowest zero that is sharp, or has little loss, is the plasmon at 14.55 eV.", "Up to 8 eV, the mean ε₂ of the transitions between bands has a local peak of 20 at 2.1 eV. For light polarised along a, the ε₂ of the transitions between bands is already over 1 at 0.3 eV, the lowest energy that is looked at, so no onset is given. A clear window, in which it stays under 1 just above the plasmon, is looked for only where the plasmon lies under 5 eV.", "At 633 nm, by axis, ε is 8.6 + 12i along a, 7.3 + 25i along b and 16 + 20i along c. Depending on the polarisation, it reflects 40% along a, 54% along b and 49% along c, a contrast of 14 points.", "The absorption of a small sphere of it in water has no strong, clear peak between 0.5 and 5 eV, but rises to 53 μm² per μm³ by 5 eV. The sphere's plasmon needs ε₁ near −3.5 and a small ε₂.", "From 3.25 eV to 4.36 eV, ε₁ is negative for one polarisation and positive for another, and that is the widest of several such stretches. But to count as hyperbolic it has to be larger in size than ε₂ in both, and no such range is 0.05 eV wide. Within that stretch it comes nearest at 3.52 eV, where ε is 2.9 + 12i along a, 0.37 + 15i along b and −3.9 + 15i along c."]}, "run_times": {"this_property": ["Our DFT code, r²SCAN single point with independent-particle optics (14 atoms, 240 k-points, 103 empty bands): 58 min on 4 vCPUs (AMD EPYC)."]}}